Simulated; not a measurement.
{"formula": "Sr2LaGaO5", "space_group": "Fmmm", "property": "point defect", "of": {"defect": "La vacancy"}, "method": {"name": "HSE06 supercell at one k-point, with the atoms held where r²SCAN left them after a search in PBEsol, and corrected for its size", "program": "VASP 6.6.1, with our DFT code for the band gap and the permittivities, and pydefect 0.10.1 for the correction"}, "notes": ["Charges from +1 to −3 were calculated, in a supercell of 72 atoms whose images lie 9.7 Å apart. There, at one mean-value k-point, away from Γ, VASP relaxed 30 defect structures with PBEsol, and then, with r²SCAN, the best at each charge that the defect held. A relaxation stops, often at its first step in the second functional, once it is predicted to gain under 4 meV more in the first or 8 meV in the second, and that gain is counted. One that runs out of steps may have up to 50 meV left. The size correction (after Kumagai and Oba) uses a static permittivity of 36 to 53 by axis.", "Only the nearest neighbours are listed, so longer bonds may be left out.", "The remaining notes are on the crystal's structure and ground state.", "The gap in r²SCAN is typically 20 to 30% too narrow, by our tests."], "caution": "Some of these results are doubtful; see the notes after them.", "values": {"host_band_gap_eV": 4.99, "stable_charges": null, "transition_levels": [{"charges": "+1/0", "above_valence_band_eV": null, "below_conduction_band_eV": null}, {"charges": "0/-3", "above_valence_band_eV": null, "below_conduction_band_eV": null}]}, "structure": {"cell": {"a": 9.583, "b": 9.702, "c": 11.353}, "sites": [["Sr", "8f", 0.25, 0.25, 0.25], ["Sr", "8g", 0.1734, 0, 0], ["La", "8h", 0, 0.3208, 0], ["Ga", "8i", 0, 0, 0.2486], ["O", "8e", 0.25, 0.25, 0], ["O", "16m", 0, 0.1474, 0.1463], ["O", "16n", 0.1429, 0, 0.356]], "relaxed_in": "r²SCAN", "starting_structure": "a calculated one from the Materials Project"}, "ground_state": {"method": "r²SCAN", "program": "our DFT code", "energy_above_hull_meV_per_atom": 4, "magnetic_order": "none"}, "notes_on_the_results": {"notes": ["VASP then ran HSE06 on four of the defect's structures and on the perfect cell, with the atoms held. Those are the states that were stable in r²SCAN or might become so, and the hybrid hasn't tested any other charge. The valence-band top is the perfect cell's highest level, moved by r²SCAN's step from its k-point to the true top, and the gap of 5.0 eV is HSE06's by our DFT code.", "The study in r²SCAN has these doubts. The closed shell at a charge of −1 came out unstable beside a stable open one, from whose structure it wasn't started. So a lower form or spin of it may have been missed, and its energy and levels aren't settled. With the Fermi level at the conduction-band bottom, Ga on La's site and a distant vacancy of Ga together cost 1.3 eV less, so there this vacancy may turn into such a pair. A charge of −2 may be stable too, since there is only a bound on its energy. The hybrid ran only on its structures, so a level beside a charge of −1 isn't settled here either.", "As the Fermi level rises through the gap, the defect's charge seems to go from +1 to 0, then −3. (+1/0) isn't settled, and came out 0.08 eV above the valence-band top and 4.91 eV below the conduction-band bottom. (0/−3) isn't settled: at a charge of −2, not every starting structure settled in the search for a distortion that traps its hole. Whatever that state's energy, the charges −1 and −3 cross 0.94 eV above the valence-band top and 4.05 eV below the conduction-band bottom. The charge of 0 may not be stable at all, since the state at a charge of −2 may lie lower.", "Counting from the valence-band top, the study from r²SCAN's energies, in the same gap, has (+1/0) at 0.05 eV; (0/−3) unsettled at 0.94 eV. Not all of that study's levels are settled.", "At a charge of −3, its 8 nearest O (at first 2.36 to 2.75 Å away) move about 0.2 Å outwards. At a charge of 0, with one unpaired electron and 91% of the atoms' spin on two O, one O atom nearby moves 2.8 Å, and then has 1 Ga at 1.80 Å and 2 Sr at 2.52 to 2.54 Å, while one other O atom moves 2.5 Å, and two O have formed a bond of 1.35 Å. At a charge of +1, one O atom nearby moves 2.7 Å, and then has 1 O at 1.61 Å, while one other O atom moves 1.4 Å, and two O have formed a bond of 1.40 Å.", "At a charge of 0, HSE06 leaves a force of 1.4 eV/Å, net of any in the perfect cell, on an atom, so that state might gain up to some tenths of an eV by relaxing.", "At a charge of +1 and −1 at least one starting structure didn't settle, or rearranged the whole cell, and is left out. At a charge of −1 or above, the vacancy's holes can bond the anions around it in many ways. So further starting structures brought those anions together, or moved one towards the empty site. The most promising new structures, if any, were also relaxed in r²SCAN, and count where it finds them clearly lower. A still lower one isn't ruled out. Much of the conduction-band bottom lies on La, whose 4f levels r²SCAN misplaces, so the defect's levels are less sure than usual. Not every starting structure settled in the search for a distortion that traps a hole at a charge of −3, so a lower state at a charge of −2 may have been missed.", "These further numbers aren't settled. By HSE06's own states, at +1, 0, −1 and −3, (0/−3) lies 1.02 eV above the valence-band top.", "HSE06 often makes so wide a gap too narrow, by a few tenths of an eV or, in the widest, by over 2 eV, so levels may lie further from one edge or both than is given, and one just inside the true gap may be missed."], "on_the_method": {"known_error": "This sort of defect wasn't checked systematically, but donors' levels deeper than 0.1 eV were 0.3 eV from measured ones on average, and anion vacancies' 0.5 eV."}}, "run_times": {"this_property": ["Our DFT code, r²SCAN single point (18 atoms, 32 k-points): 14 s on 4 vCPUs (Intel Xeon).", "Our DFT code, HSE06 single point with band energies (18 atoms, 3×3×3 k-mesh, bands at 2 k-points): 72 s on 16 vCPUs (Intel Xeon).", "Our DFT code, r²SCAN single point with band energies (18 atoms, 75 k-points, bands at 4 k-points): 26 s on 4 vCPUs (Intel Xeon).", "Our DFT code, r²SCAN DFPT Γ-point phonons, permittivity and Born charges with their ground state (18 atoms, 32 k-points, further k-points of its own for the field's response): 35 s on 16 vCPUs (AMD EPYC).", "pydefect, finite-size charge corrections, 42 runs: 2 to 5 s each on 4 vCPUs, summing to 1.8 min.", "Its runs, timed or not, include those on the perfect crystal, and the semilocal search for the defect's structures."]}}